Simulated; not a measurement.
{"formula": "Pr2Fe2O3Se2", "space_group": "I4/mmm", "property": "refractive index and optical absorption", "method": {"name": "r²SCAN by independent particles, moved to HSE06's gap, without excitons, local fields, phonons or spin–orbit coupling", "program": "our DFT code", "known_error": "We have no test on magnets or with 4f electrons held in the core, and in our tests on 54 other crystals with direct gaps over 1.2 eV, it missed the refractive index measured below the gap by 3% on average."}, "notes": ["The onsets share the error of HSE06's gap. In our tests on 44 magnetic insulators of 3d metals, HSE06 missed the measured gap, mostly an edge of absorption, by 0.7 eV on average, and was usually too wide.", "The remaining notes are on the crystal's structure and ground state.", "Pr is calculated as trivalent, with its 4f electrons held in the core, so their moment and levels are left out. Its PAW file is pslibrary's, regenerated with an added f projector that was set by agreement with VASP.", "Pr's filled 4f level can really lie above the anions' bands, and narrow the gap greatly.", "r²SCAN can choose the wrong magnetic order, or give one to a crystal that really has none.", "r²SCAN puts the magnetic metals Cr, Fe and Co too low in energy beside many of their compounds, so this crystal's energy above the hull may be too high."], "caution": "Some of these results are doubtful; see the notes after them.", "structure": {"cell": {"a": 4.044, "c": 18.796}, "sites": [["Pr", "4e", 0, 0, 0.1853], ["Fe", "4c", 0, 0.5, 0], ["O", "2a", 0, 0, 0], ["O", "4d", 0, 0.5, 0.25], ["Se", "4e", 0, 0, 0.404]], "relaxed_in": "r²SCAN", "starting_structure": "a calculated one from the Materials Project"}, "values": {"refractive_index_at_long_wavelengths": 2.33, "electronic_permittivity": 5.45, "refractive_index_at_589_nm": 2.43, "refractive_index_at_589_nm_by_polarisation": {"across c": 2.49, "along c": 2.29}, "birefringence_at_long_wavelengths": 0.155, "birefringence_at_589_nm": 0.199, "abbe_number": 18, "onset_of_direct_absorption_at_1_per_μm_eV": 3.23, "onset_above_band_gap_eV": 0.32, "onset_of_direct_absorption_at_10_per_μm_eV": 3.28, "direct_absorption_at_589_nm_per_μm": 0, "efficiency_of_an_ideal_solar_cell_0.5_μm_thick_by_direct_absorption_percent": 2.4}, "ground_state": {"method": "r²SCAN", "program": "our DFT code", "energy_above_hull_meV_per_atom": 43, "magnetic_order_without_4f_moments": "antiferromagnetic"}, "repeats": [{"of": "an absorption spectrum", "report": ["Optical spectrum by independent particles, in VASP with r²SCAN, on the structure that r²SCAN relaxed in our DFT code, without excitons, local fields, phonons or spin–orbit coupling. It takes from our DFT code what the highest bands add to ε₁. VASP's own direct gap at our DFT code's k-point is 0.66 eV, against 0.63 in our DFT code. VASP's spectrum is moved to the first run's gaps in HSE06, which weren't repeated here.", "It gives: Kane energy of the transition across the least direct gap, 0.00 eV; photon energy at which absorption reaches 1 per μm, 3.24 eV; height of the onset of absorption above the band gap, 0.32 eV; absorption coefficient at 589 nm, 0.00 per μm; spread of the onset of absorption between polarisations, 0.52 eV; refractive index at 589 nm, 2.43; birefringence at 589 nm, 0.197; electronic permittivity by independent particles, 5.47; Abbe number, 18.0; long-wave birefringence by independent particles, 0.154; limiting solar efficiency of a film 500 nm thick, 2.4%.", "The f projector that our DFT code uses for Pr was set by agreement with VASP, so the two codes aren't wholly independent here."]}], "notes_on_the_results": {"notes": ["Every transition is moved up by 2.38 eV, which makes the least direct gap 3.01 eV, as in HSE06. The band gap in HSE06 is 2.92 eV, and without phonons nothing is absorbed between the two.", "The transition across r²SCAN's least direct gap is forbidden or nearly so: its Kane energy 2|p|²/m is under 0.01 eV. The first transition at that point whose mean Kane energy is 1 eV or more lies 2.92 eV higher.", "Some polarisation reaches 1 per μm at 3.23 eV, and at 3.76 eV all of them do, a spread of 0.54 eV. By axis, it is first reached at 3.23 eV across c and 3.76 eV along c. In between, the strongest absorption falls back to 1.4 per μm, at 3.50 eV.", "Up to 10 eV, the mean ε₂, smoothed, has 5 peaks, of which the lowest in energy and the most prominent are 1.9 at 4.1 eV, 2.8 at 4.5 eV, 6.6 at 6.7 eV and 7.6 at 8.2 eV.", "Sunlight (AM1.5G) offers 2.3 mA/cm² above the band gap of 2.92 eV, of which a film 500 nm thick on a mirror, with no reflection at its front, absorbs 1.0 by direct transitions. With only the radiative loss of a perfect absorber with that gap, a film's efficiency would be 2.4%. That is as uncertain as the absorption near the edge.", "The shift exceeds the gap that it corrects, so the strength of the absorption near the edge is uncertain. Where that absorption is strong, the index is uncertain too, even at long wavelengths. In a magnet one shift for all transitions is crude, and those within an ion's own shell, which colour many such crystals, are missing. The 4f electrons of Pr are held in the core, so every transition from or to them is missing, and the real crystal can absorb light below these onsets.", "The remaining notes are on the crystal's structure and ground state.", "Without a U, the gap in r²SCAN of a compound with moments on an open d shell can be several times too narrow."]}, "run_times": {"this_property": ["Our DFT code, HSE06 single point with band energies (36 atoms, 12 k-points, bands at 4 k-points, spin-polarised): 13 min on 32 vCPUs (AMD EPYC).", "Our DFT code, r²SCAN single point with independent-particle optics, 2 runs (36 atoms, 98 k-points, spin-polarised): 1.8 min (1 k-point for the optics, 128 empty bands) and 81 min (203 empty bands) on 16 vCPUs (AMD EPYC).", "Together these used 29 vCPU-hours."]}}